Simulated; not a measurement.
{"formula": "Zr5Ti7O24", "space_group": "Pc", "property": "point defect", "of": {"defect": "interstitial Ti"}, "method": {"name": "HSE06 supercell at one k-point, with the atoms held where r²SCAN left them after a search in PBEsol, and corrected for its size", "program": "VASP 6.6.1, with our DFT code for the band gap and the permittivities, and pydefect 0.10.1 for the correction", "known_error": "This sort of defect wasn't checked systematically, but donors' levels deeper than 0.1 eV were 0.3 eV from measured ones on average, and anion vacancies' 0.5 eV."}, "notes": ["Charges from +5 to 0 were calculated, in a supercell of 144 atoms whose images lie 10.7 Å apart. There, at one mean-value k-point, away from Γ, VASP relaxed 15 defect structures with PBEsol, and then, with r²SCAN, the best at each charge that the defect held. A relaxation stops, often at its first step in the second functional, once it is predicted to gain under 4 meV more in the first or 8 meV in the second, and that gain is counted. One that runs out of steps may have up to 50 meV left. The size correction (after Kumagai and Oba) uses a static permittivity of 22 to 65 by axis.", "Each charge's spin was chosen at a k-point that splits degenerate levels, and in PBEsol unless another came close there, so a higher one may be the true one. Only its likeliest places were calculated, so a lower one may have been missed. Only the nearest neighbours are listed, so longer bonds may be left out.", "In such a compound of Ti, HSE06's gap may be too wide as well as too narrow, and the levels' depths err with it.", "The remaining notes are on the crystal's structure and ground state.", "In a wide-gap oxide of Ti, V, Nb, Ta, Mo or W, the gap in r²SCAN is typically 0 to 15% below the measured edge of absorption, by our tests."], "caution": "Some of these results are doubtful; see the notes after them.", "structure": {"cell": {"a": 5.352, "b": 14.392, "c": 11.375, "beta": 118.16}, "sites": [["Zr", "2a", 0, 0.0793, 0], ["Zr", "2a", -0.0001, 0.2516, 0.466], ["Zr", "2a", 0.2874, 0.2568, 0.2207], ["Zr", "2a", 0.4994, 0.2549, 0.9707], ["Zr", "2a", 0.7786, 0.251, 0.7159], ["Ti", "2a", 0.2982, 0.4179, 0.6835], ["Ti", "2a", 0.3534, 0.0835, 0.7489], ["Ti", "2a", 0.4155, 0.4204, 0.4347], ["Ti", "2a", 0.4724, 0.0847, 0.4928], ["Ti", "2a", 0.8022, 0.4223, 0.1843], ["Ti", "2a", 0.8403, 0.0845, 0.2418], ["Ti", "2a", 0.9175, 0.419, 0.9337], ["O", "2a", 0.0141, 0.3302, 0.6259], ["O", "2a", 0.0565, 0.34, 0.328], ["O", "2a", 0.072, 0.0065, 0.1698], ["O", "2a", 0.0834, 0.3317, 0.8738], ["O", "2a", 0.0777, 0.0225, 0.4038], ["O", "2a", 0.1894, 0.4887, 0.5177], ["O", "2a", 0.1939, 0.1678, 0.8156], ["O", "2a", 0.198, 0.4902, 0.2686], ["O", "2a", 0.2263, 0.1692, 0.3536], ["O", "2a", 0.2847, 0.1814, 0.065], ["O", "2a", 0.3235, 0.1621, 0.6029], ["O", "2a", 0.4477, 0.3372, 0.5779], ["O", "2a", 0.5115, 0.3382, 0.1253], ["O", "2a", 0.5539, 0.3383, 0.8287], ["O", "2a", 0.5504, 0.0024, 0.6509], ["O", "2a", 0.5774, 0.0079, 0.909], ["O", "2a", 0.5922, 0.3347, 0.3775], ["O", "2a", 0.6928, 0.4904, 0.0182], ["O", "2a", 0.6956, 0.4869, 0.7674], ["O", "2a", 0.6945, 0.1738, 0.3105], ["O", "2a", 0.7139, 0.1636, 0.8478], ["O", "2a", 0.7669, 0.1699, 0.5606], ["O", "2a", 0.8276, 0.1657, 0.1039], ["O", "2a", 0.9457, 0.339, 0.0776]], "relaxed_in": "r²SCAN", "starting_structure": "a calculated one from the Materials Project"}, "values": {"host_band_gap_eV": 4.84, "stable_charges": null, "transition_levels": [{"charges": "+5/+4", "above_valence_band_eV": null, "below_conduction_band_eV": null}, {"charges": "+4/+2", "above_valence_band_eV": 3.58, "below_conduction_band_eV": 1.26}, {"charges": "+2/+1", "above_valence_band_eV": 4.01, "below_conduction_band_eV": 0.83}, {"charges": "+1/0", "above_valence_band_eV": null, "below_conduction_band_eV": null}]}, "ground_state": {"method": "r²SCAN", "program": "our DFT code", "energy_above_hull_meV_per_atom": 13, "magnetic_order": "none"}, "notes_on_the_results": {"notes": ["VASP then ran HSE06 on six of the defect's structures and on the perfect cell, with the atoms held. Those are the states that were stable in r²SCAN or might become so, with any other spin that lay lowest in PBEsol but that neither of the two could hold, and the hybrid hasn't tested any other charge. The valence-band top is the perfect cell's highest level, moved by r²SCAN's step from its k-point to the true top, and the gap of 4.8 eV is HSE06's by our DFT code.", "The study in r²SCAN has these doubts. At a charge of +5, but for the move of the valence-band top to HSE06's, holes are bound hardly more deeply than in the perfect crystal, if at all, and may lie on the host. So that charge isn't counted. Whether a charge more positive than +4 is stable isn't known, since that turns on an energy that this method can't give. The hybrid ran only on its structures, so a level beside a charge of +5 isn't settled here either.", "As the Fermi level rises through the gap, the defect's charge seems to go from +5 to +4, then +2, then +1, then 0. (+5/+4) isn't settled, and came out 0.40 eV above the valence-band top and 4.44 eV below the conduction-band bottom. (+4/+2) lies 3.58 eV above the valence-band top and 1.26 eV below the conduction-band bottom. It takes more than one electron at once, but there the charge +3 lies 0.00 eV higher, so near that a negative U isn't shown. (+2/+1) lies 4.01 eV above the valence-band top and 0.83 eV below the conduction-band bottom. (+1/0) isn't settled: at a charge of 0, a further electron may well be held like the one before it, but this method can't show by how much. It isn't known whether the defect can turn negative.", "Counting from the valence-band top, the study from r²SCAN's energies, in the same gap, has (+5/+4) at 0.56 eV; (+4/+3) at 3.53 eV; (+3/+2) at 3.60 eV; (+2/+1) at 3.98 eV; (+1/0) at 4.38 eV. Not all of that study's levels are settled.", "At a charge of +4, it has 6 O at 1.85 to 2.03 Å. At a charge of +5, with one unpaired electron and 78% of the atoms' spin on two O, it has 6 O at 1.86 to 2.01 Å. At a charge of +2, with two unpaired electrons and 88% of the atoms' spin on three Ti, it has 6 O at 1.91 to 2.09 Å. At a charge of +1, with one unpaired electron and 85% of the atoms' spin on three Ti, it has 6 O at 1.94 to 2.11 Å.", "Where Ti has a partly filled d or f shell, its levels are less sure, since its structures and spins come from semilocal functionals, and a hybrid too can misplace such a shell. At a charge of +5 the correction for the cell's size is 1.4 eV. It takes the charge as a point, and hasn't been tested here at so high a charge, so what rests on that state is less sure than usual.", "These further numbers aren't settled. By HSE06's own states, at +5, +4, +3, +2, +1 and 0, (+1/0) lies 0.03 eV inside the conduction band."]}, "run_times": {"this_property": ["Our DFT code, r²SCAN single point (72 atoms, 20 k-points): 83 s on 4 vCPUs (Intel Xeon 6975P-C).", "Our DFT code, HSE06 single point with band energies (72 atoms, 8 k-points, bands at 3 k-points): 11 min on 32 vCPUs (Intel Xeon).", "Our DFT code, r²SCAN single point with band energies (72 atoms, 24 k-points, bands at 4 k-points): 99 s on 4 vCPUs (AMD EPYC 9R45).", "Our DFT code, r²SCAN DFPT Γ-point phonons, permittivity and Born charges with their ground state (72 atoms, 20 k-points, further k-points of its own for the field's response): 17 min on 16 vCPUs (AMD EPYC).", "pydefect, finite-size charge corrections, 24 runs: 2 to 4 s each on 4 vCPUs, summing to 65 s.", "Its runs, timed or not, include those on the perfect crystal, and the semilocal search for the defect's structures."]}}